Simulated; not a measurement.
{"formula": "RbCuMnSe2", "space_group": "I-4m2", "property": "Bader charges", "method": {"name": "r²SCAN, with Bader's analysis of the density", "program": "our DFT code", "known_error": "In our tests on over 100 crystals, our DFT code's and VASP's mean charges of an element differed by 0.01 e in the median, and by about 0.3 e at most, in perchlorates, where our DFT code's match a calculation with all the electrons."}, "notes": ["A Bader charge is not an oxidation state: in a salt it's usually smaller, and in an alloy it also counts how the atoms share the space.", "Our own script averages the atoms' charges, and gives any maximum of the density on a bond between two like atoms of a non-metal or metalloid to those atoms.", "The remaining notes are on the crystal's structure and ground state.", "r²SCAN can choose the wrong magnetic order, or give one to a crystal that really has none."], "caution": "The crystal's structure or ground state is in some doubt; see the notes after the results.", "structure": {"cell": {"a": 4.102, "c": 14.275}, "sites": [["Rb", "2a", 0, 0, 0], ["Cu", "2c", 0, 0.5, 0.25], ["Mn", "2d", 0, 0.5, 0.75], ["Se", "4e", 0, 0, 0.353]], "relaxed_in": "r²SCAN", "starting_structure": "a calculated one, made by putting other elements into a structure from the Materials Project or the Crystallography Open Database and relaxing it with the learned potential PET-OMat"}, "values": {"mean_charges_e": {"Rb": 0.81, "Cu": 0.31, "Mn": 1.04, "Se": -1.08}, "mean_basin_volumes_Å3": {"Rb": 27.4, "Cu": 14.9, "Mn": 13.4, "Se": 32.2}}, "ground_state": {"method": "r²SCAN", "program": "our DFT code", "energy_above_hull_meV_per_atom": 0, "magnetic_order": "antiferromagnetic"}, "notes_on_the_results": {"notes": ["The remaining notes are on the crystal's structure and ground state.", "Without a U, the gap in r²SCAN of a compound with moments on an open d shell can be several times too narrow."]}, "run_times": {"this_property": ["Our DFT code, r²SCAN single point with Bader charges (10 atoms, 160 k-points, spin-polarised): 2.2 min on 4 vCPUs (Intel Xeon)."]}}